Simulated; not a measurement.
{"material": "amorphous SiO₂/largely crystalline HfO₂ with an oxide layer of 75% Mo and 25% Ta", "family": "dipole layers between amorphous silica and largely crystalline hafnia", "design": {"dopant": "Ta", "codopant": "Mo", "share": 75}, "added_cations_1e14_per_cm2": {"Mo": 5.44, "Ta": 1.81}, "method": "Learned potentials made this structure. NEP89 quenched the two films, and PET-MAD relaxed them, and then, with every mass set to 25 u, melted the middle of the stack at 5000 K, held it at 3200 K for 4.5 ps, cooled it to 1400 K in 9 ps and then to 100 K, and relaxed it. r²SCAN at 500 eV (PAW, Γ point, dipole correction) then relaxed it for up to 12 steps, towards 0.12 eV/Å. Atoms tagged 0 stayed where the potentials put them, and those tagged 2 moved as one body. The undoped stacks' and crystalline oxides' values were calculated beforehand in the DFT code, with the same PAW files. A threshold shift is the vacuum step of a blank, which is the same stack with a layer of HfO₂, less this stack's.", "check_against_measurements": "This method missed its check: for six elements, differences between mean shifts were 0.32 V off, where 0.25 was allowed and predicting no change gives 0.44. That supports a large change's direction, and not its size. The other quantities are unchecked. No measured shift was compared for Mo.", "limits": "There is no silicon channel, gate metal or fixed charge, and the layer was put at the interface by hand. The potentials have no explicit long-range electrostatics. PET-MAD's energies favour large dipoles more than r²SCAN's do, so it probably exaggerates differences between layers. The slab's free faces can set its gap. The melt's height is fixed by an assumed volume for each oxide, which the added thickness mostly repeats.", "note": "This is one small glass. Its step scatters from glass to glass by 0.6 to 1.2 V, depending on the layer, so only the mean of many is a prediction. A state's shares are as the DFT code divides it among the atoms, and another division would give other shares.", "zero_of_the_shifts": "The blank only adds HfO₂ to HfO₂, which should shift nothing, yet its vacuum step lies 0.26 ± 0.05 V from that of the stack with no layer, for an unknown cause. So the zero of these shifts is unsure by about that much, and those from the blank were mostly more negative than the measured ones.", "threshold_shift_of_all_cells_V": {"mean": -0.42, "standard_error": 0.08, "cells": 127, "mean_from_the_stack_with_no_layer": -0.156}, "r2SCAN": {"vacuum_step_hafnia_less_silica_eV": 0.745, "slab_gap_eV": 0.709, "highest_filled_state_shares": {"Si": 0.0, "O": 0.95, "Hf": 0.05, "Mo": 0.0, "Ta": 0.0}, "lowest_empty_state_shares": {"Si": 0.03, "O": 0.41, "Hf": 0.0, "Mo": 0.56, "Ta": 0.0}, "threshold_shift_V": -2.586, "largest_force_left_eV_per_angstrom": 0.141, "dopants": {"Mo": {"effective_coordination_number": 3.78, "oxygen_bond_angstrom": 1.771, "share_of_its_oxygens_on_Si": 0.24, "share_of_its_oxygens_on_Hf": 0.28}, "Ta": {"effective_coordination_number": 4.57, "oxygen_bond_angstrom": 1.897, "share_of_its_oxygens_on_Si": 0.22, "share_of_its_oxygens_on_Hf": 0.11}}, "Si_O_Si_bridges": 44, "oxygens_on_one_Si": 8, "O_O_bonds": 0}, "structure_from_the_learned_potentials": {"cell_angstrom": [10.5, 10.5, 31.0], "elements": "Si O O O O Si Si O O O Si O Si O O Si Si O Si Si O O O O O O O Si O O Si O O O O O O O Si O Si Si O O Si O Si O O O O Si O O O O Si O O O Si O O Si O O Si O O Si Si Si O O O O Hf O O Hf Hf O O O O O Hf O O O O O Hf O O O Hf O O O O O O Hf O O Hf Hf Hf O O O O O Hf O O Hf Hf Hf O O Hf O O Hf O O O O Hf Hf O O Hf O Hf O Hf Hf O Hf Hf O O O O O O O Mo O Mo O O O O O O O O Mo O Mo Mo O O Mo O O Ta Ta O O O", "tags": "1111101001001000110101010100110100111100100110101001001000011110010110111121112112111211121211222122111121221212211111122222212121221122221222221111111111111111111111111111111", "positions_angstrom": [[8.947, 0.666, 15.18], [7.704, 6.158, 13.011], [3.17, 8.759, 11.191], [0.838, 8.912, 12.176], [7.306, 9.283, 12.403], [1.683, 9.349, 6.081], [9.199, 6.792, 9.732], [3.358, 4.165, 8.677], [4.925, 0.256, 5.839], [0.556, 6.161, 12.67], [9.61, 0.079, 6.265], [5.833, 0.377, 8.305], [2.969, 2.246, 11.724], [0.012, 7.313, 8.957], [5.95, 8.423, 5.509], [5.747, 9.278, 8.575], [7.862, 1.48, 9.979], [1.311, 6.36, 16.826], [7.364, 8.308, 6.353], [5.992, 2.542, 11.915], [2.105, 6.207, 7.924], [6.814, 7.789, 14.568], [8.967, 1.576, 6.087], [9.521, 1.166, 13.713], [4.511, 8.769, 7.63], [5.902, 8.945, 10.147], [7.072, 8.589, 7.937], [4.584, 9.181, 6.036], [6.349, 1.865, 10.487], [2.329, 0.768, 12.075], [1.116, 0.447, 8.386], [4.469, 2.443, 12.391], [8.209, 4.13, 6.777], [3.106, 8.949, 5.358], [9.36, 8.089, 13.609], [3.024, 6.171, 12.306], [8.896, 2.056, 11.139], [7.854, 10.049, 14.779], [8.014, 2.541, 7.009], [8.266, 6.064, 8.678], [0.423, 7.747, 13.291], [0.682, 6.831, 7.553], [0.907, 7.991, 6.474], [1.315, 7.902, 14.606], [7.398, 9.111, 10.821], [1.533, 2.036, 8.371], [8.66, 2.082, 12.75], [8.243, 2.182, 8.581], [2.075, 3.587, 12.202], [2.145, 10.183, 7.393], [6.48, 2.259, 6.602], [1.91, 9.821, 11.341], [10.131, 0.107, 7.823], [10.202, 5.732, 6.897], [7.049, 1.955, 13.01], [7.892, 6.78, 6.184], [8.597, 5.654, 7.128], [3.987, 2.076, 7.411], [8.492, 9.428, 5.946], [1.526, 5.244, 10.356], [1.742, 5.225, 11.983], [3.798, 6.51, 9.879], [8.05, 10.387, 10.061], [5.31, 1.259, 7.043], [0.48, 10.253, 5.387], [3.343, 2.128, 10.145], [3.064, 2.584, 8.609], [1.305, 10.291, 9.885], [8.419, 7.89, 10.565], [2.675, 5.5, 9.244], [3.805, 7.255, 11.325], [7.895, 8.751, 13.845], [0.406, 2.403, 15.789], [3.815, 5.466, 21.957], [2.065, 9.379, 23.828], [5.544, 0.388, 20.041], [7.308, 9.513, 20.23], [3.822, 0.233, 22.002], [9.064, 9.379, 23.827], [3.839, 9.48, 20.388], [2.086, 6.891, 21.517], [3.815, 9.053, 25.641], [0.319, 8.078, 21.798], [5.475, 2.883, 16.194], [0.344, 0.492, 21.949], [2.061, 1.407, 23.627], [0.323, 4.502, 19.895], [9.441, 3.133, 20.53], [0.332, 5.514, 21.967], [5.564, 4.128, 23.827], [5.592, 3.586, 20.158], [9.065, 4.131, 23.83], [5.556, 6.854, 21.4], [9.059, 8.334, 20.007], [3.814, 1.36, 25.581], [0.313, 6.612, 25.592], [3.816, 10.492, 24.11], [6.846, 6.174, 19.51], [7.315, 6.611, 25.586], [2.066, 4.131, 23.825], [7.236, 8.034, 21.702], [7.313, 0.225, 21.958], [3.813, 2.743, 21.678], [5.573, 1.786, 21.47], [0.317, 3.801, 25.64], [3.894, 7.762, 14.711], [5.564, 7.907, 25.217], [0.313, 10.494, 24.111], [7.572, 4.222, 20.302], [7.313, 3.801, 25.642], [9.047, 7.611, 16.69], [0.314, 9.055, 25.64], [9.062, 1.407, 23.63], [1.741, 3.102, 20.39], [3.597, 4.233, 20.212], [4.361, 6.183, 19.629], [3.922, 8.044, 21.833], [8.971, 1.504, 21.55], [9.059, 6.938, 21.496], [9.064, 7.907, 25.218], [9.066, 6.658, 23.633], [3.816, 6.611, 25.589], [5.564, 2.656, 25.216], [5.562, 1.406, 23.63], [0.314, 1.361, 25.583], [2.181, 1.53, 21.518], [7.312, 9.052, 25.641], [2.147, 8.343, 20.091], [5.562, 6.654, 23.633], [7.822, 4.484, 15.587], [9.064, 2.656, 25.216], [2.063, 7.908, 25.221], [7.332, 2.736, 21.725], [7.287, 5.477, 21.953], [0.315, 5.246, 24.118], [5.565, 9.378, 23.825], [3.815, 5.245, 24.116], [7.315, 1.36, 25.588], [0.378, 9.476, 20.314], [7.315, 5.243, 24.115], [2.063, 6.658, 23.636], [2.064, 2.656, 25.213], [7.316, 10.494, 24.114], [3.814, 3.802, 25.641], [5.985, 5.069, 17.278], [5.53, 8.373, 19.839], [6.57, 4.113, 11.666], [9.151, 5.609, 19.987], [9.094, 0.287, 20.039], [9.328, 5.493, 10.774], [0.762, 4.031, 16.166], [1.985, 5.614, 19.96], [2.443, 7.445, 16.121], [3.884, 6.282, 16.887], [10.32, 4.936, 15.095], [8.135, 1.809, 15.981], [2.163, 0.275, 20.002], [7.759, 3.476, 18.292], [0.258, 4.146, 17.925], [5.906, 7.942, 17.307], [9.023, 3.676, 13.107], [7.229, 3.302, 16.611], [0.298, 9.127, 18.308], [8.191, 4.892, 12.066], [5.594, 6.582, 18.254], [7.747, 9.674, 18.103], [9.953, 10.346, 16.114], [9.283, 9.121, 17.4], [3.575, 3.826, 18.143], [2.609, 8.781, 17.117], [4.179, 4.363, 16.496], [5.283, 6.861, 14.008], [5.074, 5.168, 14.631], [5.223, 7.231, 12.105], [2.574, 4.149, 15.52]]}, "structure_after_r2SCAN": {"cell_angstrom": [10.5, 10.5, 31.0], "elements": "Si O O O O Si Si O O O Si O Si O O Si Si O Si Si O O O O O O O Si O O Si O O O O O O O Si O Si Si O O Si O Si O O O O Si O O O O Si O O O Si O O Si O O Si O O Si Si Si O O O O Hf O O Hf Hf O O O O O Hf O O O O O Hf O O O Hf O O O O O O Hf O O Hf Hf Hf O O O O O Hf O O Hf Hf Hf O O Hf O O Hf O O O O Hf Hf O O Hf O Hf O Hf Hf O Hf Hf O O O O O O O Mo O Mo O O O O O O O O Mo O Mo Mo O O Mo O O Ta Ta O O O", "tags": "1111101001001000110101010100110100111100100110101001001000011110010110111121112112111211121211222122111121221212211111122222212121221122221222221111111111111111111111111111111", "positions_angstrom": [[8.977, 0.823, 15.32], [7.781, 6.301, 12.946], [3.228, 8.775, 11.137], [0.888, 8.914, 12.127], [7.405, 9.336, 12.442], [1.683, 9.349, 6.081], [9.191, 6.81, 9.735], [3.358, 4.165, 8.677], [4.925, 0.256, 5.839], [0.611, 6.203, 12.656], [9.61, 0.079, 6.265], [5.833, 0.377, 8.305], [3.003, 2.259, 11.722], [0.012, 7.313, 8.957], [5.95, 8.423, 5.509], [5.747, 9.278, 8.575], [7.91, 1.532, 10.024], [1.609, 7.138, 17.115], [7.364, 8.308, 6.353], [6.036, 2.601, 11.942], [2.105, 6.207, 7.924], [6.972, 7.851, 14.596], [8.967, 1.576, 6.087], [9.565, 1.302, 13.817], [4.511, 8.769, 7.63], [5.948, 9.012, 10.153], [7.072, 8.589, 7.937], [4.584, 9.181, 6.036], [6.4, 1.936, 10.507], [2.38, 0.772, 12.054], [1.116, 0.447, 8.386], [4.506, 2.483, 12.369], [8.209, 4.13, 6.777], [3.106, 8.949, 5.358], [9.475, 8.166, 13.641], [3.081, 6.188, 12.262], [8.932, 2.124, 11.188], [7.978, 10.148, 14.83], [8.014, 2.541, 7.009], [8.266, 6.064, 8.678], [0.524, 7.792, 13.316], [0.682, 6.831, 7.553], [0.907, 7.991, 6.474], [1.507, 7.998, 14.534], [7.436, 9.168, 10.859], [1.533, 2.036, 8.371], [8.704, 2.158, 12.82], [8.243, 2.182, 8.581], [2.119, 3.609, 12.186], [2.145, 10.183, 7.393], [6.48, 2.259, 6.602], [1.963, 9.825, 11.326], [10.131, 0.107, 7.823], [10.202, 5.732, 6.897], [7.087, 2.023, 13.036], [7.892, 6.78, 6.184], [8.597, 5.654, 7.128], [3.987, 2.076, 7.411], [8.492, 9.428, 5.946], [1.534, 5.251, 10.355], [1.788, 5.255, 11.985], [3.809, 6.515, 9.838], [8.098, 10.441, 10.093], [5.31, 1.259, 7.043], [0.48, 10.253, 5.387], [3.365, 2.128, 10.134], [3.064, 2.584, 8.609], [1.334, 10.301, 9.872], [8.42, 7.926, 10.537], [2.675, 5.5, 9.244], [3.861, 7.266, 11.29], [8.031, 8.851, 13.913], [0.239, 2.971, 15.791], [4.38, 6.224, 21.984], [2.632, 10.133, 23.846], [6.104, 1.132, 20.05], [7.809, 10.252, 20.253], [4.398, 0.969, 22.02], [9.63, 10.133, 23.844], [4.421, 10.206, 20.422], [2.626, 7.641, 21.534], [4.382, 9.807, 25.658], [0.837, 8.835, 21.704], [5.638, 3.248, 16.344], [0.918, 1.242, 21.953], [2.628, 2.161, 23.644], [0.898, 5.232, 19.949], [9.989, 3.832, 20.489], [0.887, 6.262, 21.977], [6.131, 4.882, 23.844], [6.14, 4.286, 20.169], [9.632, 4.885, 23.848], [6.087, 7.624, 21.474], [9.564, 8.992, 19.822], [4.381, 2.114, 25.599], [0.88, 7.366, 25.609], [4.383, 11.246, 24.128], [7.543, 6.786, 19.135], [7.881, 7.365, 25.604], [2.632, 4.885, 23.843], [7.854, 8.762, 21.709], [7.864, 0.984, 21.974], [4.389, 3.469, 21.746], [6.154, 2.522, 21.496], [0.884, 4.555, 25.658], [4.066, 8.022, 14.433], [6.131, 8.661, 25.234], [0.88, 11.248, 24.129], [8.142, 4.901, 20.247], [7.88, 4.556, 25.66], [9.416, 8.009, 17.036], [0.88, 9.809, 25.658], [9.629, 2.162, 23.648], [2.276, 3.858, 20.538], [4.153, 4.938, 20.312], [5.023, 6.822, 19.648], [4.45, 8.786, 21.888], [9.544, 2.215, 21.555], [9.617, 7.664, 21.482], [9.63, 8.662, 25.235], [9.632, 7.413, 23.65], [4.382, 7.365, 25.606], [6.13, 3.41, 25.234], [6.129, 2.16, 23.648], [0.881, 2.115, 25.601], [2.754, 2.251, 21.568], [7.879, 9.806, 25.659], [2.753, 9.066, 20.082], [6.129, 7.408, 23.651], [8.038, 4.628, 15.432], [9.631, 3.41, 25.234], [2.63, 8.662, 25.238], [7.912, 3.476, 21.713], [7.8, 6.219, 21.863], [0.882, 6.0, 24.135], [6.132, 10.132, 23.842], [4.382, 5.999, 24.133], [7.882, 2.114, 25.605], [1.006, 10.254, 20.242], [7.882, 5.997, 24.132], [2.63, 7.413, 23.653], [2.631, 3.41, 25.23], [7.882, 11.248, 24.131], [4.381, 4.556, 25.658], [6.289, 5.502, 17.11], [6.09, 9.087, 19.962], [6.607, 4.182, 11.706], [9.715, 6.312, 20.009], [9.658, 0.955, 20.06], [9.322, 5.511, 10.771], [0.895, 4.483, 16.228], [2.569, 6.349, 19.991], [2.719, 7.897, 16.074], [4.177, 6.742, 16.733], [10.567, 5.63, 15.29], [8.092, 1.977, 16.028], [2.736, 1.02, 20.015], [8.154, 3.966, 18.222], [0.704, 4.684, 18.012], [6.19, 8.465, 17.285], [9.089, 3.766, 13.131], [7.431, 3.622, 16.632], [0.87, 9.836, 18.293], [8.22, 4.952, 12.103], [6.109, 7.027, 18.151], [8.077, 10.25, 18.176], [10.07, 10.668, 16.254], [9.664, 9.507, 17.764], [3.952, 4.435, 18.279], [3.011, 9.417, 16.708], [4.404, 4.788, 16.548], [5.431, 7.007, 13.91], [5.15, 5.339, 14.556], [5.325, 7.22, 11.974], [2.719, 4.471, 15.691]]}, "run_times": ["melt and quench of 2 cells with the learned potential PET-MAD, 64 runs (175 atoms): 2,414 to 6,155 s each on 4 vCPUs (AMD EPYC, Intel Xeon).", "r²SCAN relaxation, 128 runs (175 atoms): 132 to 1,248 s each on 16 vCPUs (AMD EPYC, Intel Xeon).", "HSE06 single point, 4 runs (175 atoms): 655 to 1,782 s each on 16 vCPUs (AMD EPYC, Intel Xeon)."]}